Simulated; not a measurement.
{"formula": "Mg8Pt2Au", "space_group": "C2/m", "property": "plasma frequency and Fermi velocity", "method": {"name": "r²SCAN", "program": "The DFT code and BoltzTraP2 26.3.1", "known_error": "In our tests on 28 metals, its plasma frequencies missed the measured ones by 13% in the median and were mostly too high, most of all in the magnets Fe and FeSn, at 1.7 and 2.6 times the measured."}, "notes": ["BoltzTraP2 interpolated the bands from 6344 irreducible k-points. The sums over the Fermi surface are at 300 K, without spin–orbit coupling. The plasma frequency is Drude's, unscreened. All electrons are taken to have one mean free path λ, which isn't calculated. Correlations that make electrons heavier are left out."], "structure": {"cell": {"a": 15.508, "b": 4.462, "c": 6.474, "beta": 111.71}, "sites": [["Mg", "4i", 0.1038, 0, 0.4506], ["Mg", "4i", 0.1696, 0, 0.9413], ["Mg", "4i", 0.3045, 0, 0.7139], ["Mg", "4i", 0.4755, 0, 0.2328], ["Pt", "4i", 0.3197, 0, 0.3172], ["Au", "2a", 0, 0, 0]], "relaxed_in": "r²SCAN", "starting_structure": "a calculated one from the Alexandria database"}, "values": {"plasma_frequency_eV": 5.97, "rms_fermi_velocity_1e5_m_per_s": 8.74, "resistivity_times_mean_free_path_1e-16_ohm_m2": 12.7, "lowest_plasma_frequency_eV": 5.3, "highest_plasma_frequency_eV": 6.35, "resistivity_times_mean_free_path_along_best_axis_1e-16_ohm_m2": 11.3, "resistivity_times_mean_free_path_along_worst_axis_1e-16_ohm_m2": 15.8}, "ground_state": {"method": "r²SCAN", "program": "dft", "energy_above_hull_meV_per_atom": 24, "magnetic_order": "none"}, "notes_on_the_results": {"notes": ["The plasma frequency is 6.35 eV at 5° from c, 6.21 along b and 5.30 at 5° from the normal to the bc plane, with a root mean square of 5.97. On their own k-mesh, these sums have 0.34 states per eV and atom at the Fermi level.", "The resistivity times λ is 11.3 × 10⁻¹⁶ Ω m² along c, 11.8 along b and 15.8 normal to the bc plane, with a harmonic mean of 12.7."]}, "run_times": {"this_property": ["r²SCAN single point with band energies, 14 runs (11 atoms, 243 k-points): from 12 s (bands at 112 k-points) to 32 s (bands at 1,269 k-points) on 16 vCPUs (AMD EPYC), summing to 5.1 min.", "BoltzTraP2, band interpolation and Boltzmann transport, 4 runs (11 atoms, 7 bands): from 8 s (112 irreducible k-points) to 30 s (2,071 irreducible k-points) on 4 vCPUs (AMD EPYC), summing to 67 s.", "BoltzTraP2, band interpolation and Boltzmann transport (11 atoms, 7 bands, 6,344 irreducible k-points): 99 s on 32 vCPUs (AMD EPYC).", "Together these used 2.3 vCPU-hours."]}}